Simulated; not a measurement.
{"formula": "Th2Pd", "space_group": "I4/mcm", "property": "optical response and colour of a metal", "method": {"name": "r²SCAN", "program": "dft", "known_error": "In our tests on 21 metals, its reflectance near 633 nm missed the measured one by 4 percentage points in the median, but by 19 to 28 in copper, TiN and AuAl₂, and in an earlier test by 38 in VN."}, "notes": ["The spectrum is that of independent particles, without local fields or spin–orbit coupling. The free electrons' damping isn't calculated, but taken as 0.1 eV. The transitions between bands are smeared by 0.1 eV, and their lifetimes, which would smooth peaks and dips, are left out.", "A reflectance is a flat surface's at normal incidence, and the colour is that of its mirror reflection in daylight. They and ε are means over polarisations. The film is free-standing and has that mean ε, and the sunlight is AM1.5G. The sphere is far smaller than the wavelength, and a value for a range is a mean over photon energy.", "The lowest plasmon is taken as the first energy at which ε₁ rises through zero with an ε₂ under 2, or under 5 if that zero is sharp. The strongest peak of energy loss can lie far higher. Over 8 eV ε₁ often grazes zero, so the plasmon can be many eV wide, and another zero could have counted. Its energy hasn't been tested against measurement."], "structure": {"cell": {"a": 7.326, "c": 5.953}, "sites": [["Th", "8h", 0.1625, 0.6625, 0], ["Pd", "4a", 0, 0, 0.25]], "relaxed_in": "r²SCAN", "starting_structure": "a measured one from the Crystallography Open Database"}, "values": {"unscreened_plasma_energy_of_free_electrons_eV": 3.89, "polarisation_of_plasmon_and_onset": "none, as they are those of the mean ε", "lowest_plasmon_eV": 12.56, "interband_onset_eV": null, "reflectance_percent": {"450 nm": 69, "550 nm": 73, "633 nm": 72, "650 nm": 71}, "permittivity_at_633_nm": {"ε1": -17, "ε2": 29}, "interband_ε2": {"0.5 eV": 135, "0.75 eV": 84, "1 eV": 60, "1.25 eV": 56, "1.5 eV": 45, "2 eV": 28, "3 eV": 9.8, "5 eV": 7.3}, "plasmonic_quality_−ε1/ε2_at_633_nm": 0.58, "colour_CIELAB": {"L*": 88, "a*": -1, "b*": 3, "C*": 3}, "sunlight_absorbed_by_an_opaque_piece_percent": 28, "daylight_through_a_10_nm_film_percent": 16, "width_of_hyperbolic_range_eV": 0.0, "absorption_of_a_small_sphere_in_water_um2_per_um3": {"400 to 700 nm": 13, "700 to 1350 nm": 2.8}, "mean_interband_ε2_from_800_to_2500_nm": 70}, "ground_state": {"method": "r²SCAN", "program": "dft", "energy_above_hull_meV_per_atom": 1, "magnetic_order": "none"}, "notes_on_the_results": {"notes": ["With the transitions between bands, the lowest plasmon lies at 12.56 eV, where the mean ε₁ rises through zero and ε₂, with the free electrons' part, is 0.74.", "The mean ε₂ of the transitions between bands is already over 1 at 0.3 eV, the lowest energy that is looked at, so no onset is given. A clear window, in which it stays under 1 just above the plasmon, is looked for only where the plasmon lies under 5 eV.", "At 633 nm, depending on the polarisation, it reflects 69% across c and 76% along c, a contrast of 7 points.", "The absorption of a small sphere of it in water has no strong, clear peak between 0.5 and 5 eV, but rises to 73 μm² per μm³ by 5 eV. The sphere's plasmon needs ε₁ near −3.5 and a small ε₂."]}, "run_times": {"this_property": ["r²SCAN single point with independent-particle optics (6 atoms, 360 k-points, 103 empty bands): 23 min on 4 vCPUs (AMD EPYC)."]}}